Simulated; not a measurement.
{"formula": "GaSe", "space_group": "P6_3/mmc", "property": "vacancy", "of": {"defect": "Se vacancy", "charge": 0}, "method": {"name": "r²SCAN+rVV10 supercell, relaxed in a fixed cell", "program": "dft", "known_error": "In 25 pure metals the vacancy's energy was 0.3 eV from the measured one on average and up to 1.1 eV off, and five vacancies other than O's in compounds with a gap were 0.2 to 1.1 eV too low; no alloy or metallic compound was checked, and of magnetic compounds only two oxides, whose O vacancies were 0.3 and 0.9 eV too high."}, "notes": ["It is in a supercell of 72 atoms that repeats every 11.3 Å.", "In the compound the chemical potential of Se is at most its element's, and wherever it is lower, the vacancy costs less by as much.", "Only the neutral defect was calculated, though in a crystal with a gap a charged one may cost less.", "The remaining notes are on the crystal's structure and ground state.", "The gap in r²SCAN+rVV10 is typically 20 to 30% too narrow, by our tests."], "structure": {"cell": {"a": 3.754, "c": 16.115}, "sites": [["Ga", "4f", "1/3", "2/3", 0.1745], ["Se", "4f", "1/3", "2/3", 0.6027]], "relaxed_in": "r²SCAN+rVV10", "starting_structure": "a measured one from the Crystallography Open Database"}, "values": {"formation_energy_with_its_atom_put_in_its_element_eV": 3.19, "the_same_with_no_atom_moved_eV": 3.53, "element_as": "trigonal Se (space group P3_121)", "change_of_net_moment_muB": 0.0}, "ground_state": {"method": "r²SCAN+rVV10", "program": "dft", "energy_above_hull_meV_per_atom": 0, "magnetic_order": "none"}, "notes_on_the_results": {"notes": ["Relaxing moves the nearest atoms: 3 Ga by 0.28 Å inwards on average. The distances that shorten by 0.4 Å or more, to under 3.6 Å, are 3 Ga–Ga from 3.75 to 3.21 Å.", "The crystal's gap in r²SCAN+rVV10 is 1.46 eV, and the vacancy leaves 4.0 empty states in it, about 1.1 eV above the valence band (from 0.8 to 1.4 eV in this cell). Its filled levels lie in the valence band or near it, so any electrons that it frees lie that low, which doesn't rule out a deep donor.", "A learned potential (PET-OMat) gave DFT its first guess, and found no other low minimum by pushing the atoms around this vacancy. From the undistorted crystal, DFT reached the same energy."]}, "run_times": {"this_property": ["The learned potential PET-OMat, relaxations of a supercell with a vacancy (71 atoms, 1 defect position): 49 s on 16 vCPUs (AMD EPYC).", "r²SCAN+rVV10 relaxation in a fixed cell, 3 runs (2×2×2 k-mesh, 5 steps): from 44 s to 57 s (both of those: 71 atoms) on 16 vCPUs (AMD EPYC), summing to 2.4 min.", "r²SCAN+rVV10 single point, 6 runs (71 atoms): from 30 s (2×2×2 k-mesh) to 86 s (2×2×2 k-mesh, spin-polarised) on 16 vCPUs (AMD EPYC), summing to 5.6 min.", "r²SCAN+rVV10 single point, 2 runs (8 atoms): 7 s (72 k-points) and 10 s (162 k-points) on 4 vCPUs (AMD EPYC).", "Together these used 2.4 vCPU-hours.", "Its runs, timed or not, include those on the perfect crystal, but not any shared ones behind its element's energy."]}}